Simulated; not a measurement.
{"formula": "La2MgGa7", "space_group": "P-4m2", "property": "orbital make-up of the electronic states", "method": {"name": "r²SCAN, with Löwdin's projections of the states", "program": "our DFT code", "known_error": "In our tests on 61 crystals, our DFT code and VASP agreed within 0.05 eV on a centre and 1 point on a share nine times in ten, but another choice of orbitals often changes a share by 10 to 60% of itself, and typically moves a centre by 0.1 eV, or by 0.3 for an early metal's d and 0.7 for a metal's p."}, "notes": ["Our DFT code projects the states on free atoms' orbitals, made orthogonal by Löwdin's method, and our own script averages over energy, so counts and shares are approximate.", "A shell's centre is the mean energy of the middle 80% of its filled states, over all its element's atoms, and its marks are the means around their 10% and 90% points. Its count includes its share of the bonds, so a formally empty shell has one too.", "Energies are from the Fermi level, and states are counted down to −12 eV, or −17 for La 5d, Ga 4s and Ga 4p. A shell may have gaps between its marks, so its centre is a mean and needn't be a level. Weight in a distant band can pull a mark far out, and the centre too.", "Densities of states are of both spins, and are converged to about 5%, except beside narrow peaks and in dips. Those at the Fermi level are averaged over about 0.1 eV, so beside a steep edge they take in its tail.", "The rest of the states lies in shells that aren't named, such as most elements' outer s, or in no orbital, as between the atoms. Most metals' empty p shells aren't projected on, so their neighbours' counts and shares take in part of that weight.", "The d shell of La is wide enough to take in part of the neighbours' states, so its weight in the filled states and at the Fermi level can be too high.", "The f shell of La is empty in the free atom, so its count is mixed in from other states, and its weight in the filled states and at the Fermi level depends much on the projection."], "structure": {"cell": {"a": 4.391, "c": 10.779}, "sites": [["La", "2g", 0, 0.5, 0.2591], ["Mg", "1a", 0, 0, 0], ["Ga", "1b", 0.5, 0.5, 0], ["Ga", "1c", 0.5, 0.5, 0.5], ["Ga", "1d", 0, 0, 0.5], ["Ga", "2g", 0, 0.5, 0.6281], ["Ga", "2g", 0, 0.5, 0.8582]], "relaxed_in": "r²SCAN", "starting_structure": "a calculated one from the Alexandria database"}, "values": {"filled_shells": {"La 5d": {"electrons_per_atom": 2.1, "centre_eV": -2.67, "lower_mark_eV": -7.5, "upper_mark_eV": -0.5}, "La 4f": {"electrons_per_atom": 0.2, "centre_eV": -1.52, "lower_mark_eV": -4.8, "upper_mark_eV": -0.1}, "Ga 4s": {"electrons_per_atom": 1.0, "centre_eV": -7.05, "lower_mark_eV": -10.0, "upper_mark_eV": -2.8}, "Ga 4p": {"electrons_per_atom": 2.2, "centre_eV": -3.56, "lower_mark_eV": -8.2, "upper_mark_eV": -1.1}}, "states_at_the_fermi_level_per_eV_per_atom": 0.48, "mean_states_per_eV_per_atom_in_ranges_from_the_fermi_level": {"−1.5 to 0 eV": 0.29, "−0.3 to 0 eV": 0.35, "0 to 0.3 eV": 0.52, "0 to 1.5 eV": 0.69}, "shares_at_the_fermi_level_percent": {"La 5d": 36, "Ga 4p": 35, "Ga 4s": 15, "La 4f": 8, "the rest": 6}, "states_at_the_fermi_level_per_eV_per_atom_of_its_element": {"La 5d": 0.88, "La 4f": 0.19, "Ga 4s": 0.1, "Ga 4p": 0.24}}, "ground_state": {"method": "r²SCAN", "program": "our DFT code", "energy_above_hull_meV_per_atom": 21, "magnetic_order": "none"}, "notes_on_the_results": {"notes": ["Within 1.5 eV of the Fermi level the density of states, per eV and atom and averaged over about 0.1 eV, is highest (1.70) at the upper end of that range. Within 1.5 eV of the Fermi level it is lowest (0.13) at −0.40 eV."]}, "run_times": {"this_property": ["Our DFT code, r²SCAN single point with density of states (10 atoms, 256 k-points, 1,350-point k-mesh for the density of states): 32 s on 16 vCPUs (AMD EPYC)."]}}